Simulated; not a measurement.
{"formula": "Y8GaTe4Se3", "space_group": "R-3m", "property": "orbital make-up of the electronic states", "method": {"name": "r²SCAN+rVV10, with Löwdin's projections of the states", "program": "our DFT code", "known_error": "In our tests on 61 crystals, our DFT code and VASP agreed within 0.05 eV on a centre and 1 point on a share nine times in ten, but another choice of orbitals often changes a share by 10 to 60% of itself, and typically moves a centre by 0.1 eV, or by 0.3 for an early metal's d and 0.7 for a metal's p."}, "notes": ["Our DFT code projects the states on free atoms' orbitals, made orthogonal by Löwdin's method, and our own script averages over energy, so counts and shares are approximate.", "A shell's centre is the mean energy of the middle 80% of its filled states, over all its element's atoms, and its marks are the means around their 10% and 90% points. Its count includes its share of the bonds, so a formally empty shell has one too.", "Energies are from the Fermi level, and states are counted down to −17 eV. A shell may have gaps between its marks, so its centre is a mean and needn't be a level. Weight in a distant band can pull a mark far out, and the centre too.", "Densities of states are of both spins, and are converged to about 5%, except beside narrow peaks and in dips. Those at the Fermi level are averaged over about 0.1 eV, so beside a steep edge they take in its tail.", "The rest of the states lies in shells that aren't named, such as most elements' outer s, or in no orbital, as between the atoms. Most metals' empty p shells aren't projected on, so their neighbours' counts and shares take in part of that weight.", "The d shell of Y is wide enough to take in part of the neighbours' states, so its weight in the filled states and at the Fermi level can be too high.", "These states are calculated without spin–orbit coupling, which would split Se 4p and Te 5p."], "values": {"filled_shells": {"Y 4d": {"electrons_per_atom": 2.1, "centre_eV": -3.25, "lower_mark_eV": null, "upper_mark_eV": -0.4}, "Ga 4s": {"electrons_per_atom": 1.2, "centre_eV": -6.38, "lower_mark_eV": -6.8, "upper_mark_eV": -4.8}, "Ga 4p": {"electrons_per_atom": 2.6, "centre_eV": -1.48, "lower_mark_eV": -3.6, "upper_mark_eV": -0.8}, "Te 5s": {"electrons_per_atom": 1.6, "centre_eV": -12.6, "lower_mark_eV": -12.9, "upper_mark_eV": -12.2}, "Te 5p": {"electrons_per_atom": 4.6, "centre_eV": -4.2, "lower_mark_eV": -5.6, "upper_mark_eV": -3.0}, "Se 4p": {"electrons_per_atom": 4.6, "centre_eV": -5.18, "lower_mark_eV": -6.0, "upper_mark_eV": -4.1}}, "states_at_the_fermi_level_per_eV_per_atom": 0.29, "mean_states_per_eV_per_atom_in_ranges_from_the_fermi_level": {"−1.5 to 0 eV": 0.36, "−0.3 to 0 eV": 0.35, "0 to 0.3 eV": 0.38, "0 to 1.5 eV": 0.6}, "shares_at_the_fermi_level_percent": {"Y 4d": 82, "Te 5p": 6, "Ga 4p": 3, "Se 4p": 3, "the rest": 7}, "states_at_the_fermi_level_per_eV_per_atom_of_its_element": {"Y 4d": 0.48, "Ga 4s": 0.003, "Ga 4p": 0.12, "Te 5s": 0.004, "Te 5p": 0.066, "Se 4p": 0.04}}, "structure": {"cell": {"a": 8.365, "c": 21.095}, "sites": [["Y", "6c", 0, 0, 0.2609], ["Y", "18h", 0.1626, 0.8374, 0.0731], ["Ga", "3a", 0, 0, 0], ["Te", "3b", 0, 0, 0.5], ["Te", "9d", 0.5, 0, 0.5], ["Se", "9e", 0.5, 0, 0]], "relaxed_in": "r²SCAN+rVV10", "starting_structure": "a calculated one from the Alexandria database"}, "ground_state": {"method": "r²SCAN+rVV10", "program": "our DFT code", "energy_above_hull_meV_per_atom": 13, "magnetic_order": "none"}, "notes_on_the_results": {"notes": ["Part of Y 4d lies far down, among the s bands, which pull its lower mark down to −9.0 eV, so that isn't given as a value.", "Within 1.5 eV of the Fermi level the density of states, per eV and atom and averaged over about 0.1 eV, is highest (0.90) at +1.40 eV. Within 1.5 eV of the Fermi level it is lowest (0.16) at −0.95 eV."]}, "run_times": {"this_property": ["Our DFT code, r²SCAN+rVV10 single point with density of states (16 atoms, 5×5×5 k-mesh, 10×10×10 k-mesh for the density of states): 41 s on 16 vCPUs (AMD EPYC)."]}}